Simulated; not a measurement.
{"fragment": "CHC(C)O", "formula": "C3HO", "covered_by": "O*, 18 in the cell, or 16.9 a nm²", "face": "Rh(211)", "about": "Part of a network of reactions for the thermal atomic layer deposition of Rh on itself. The slab was cut from the crystal at rev-vdW-DF2's lattice (a = 3.811 Å), and is 8.4 Å thick, with its lowest 50% of atoms held. It has (111) terraces three atoms wide, between (100) steps. In rev-vdW-DF2's tests of this slab with Cl, CO and an adatom, a finer k-mesh than the energies' moved an energy of adsorption by up to 0.02 eV (1.3%), a wider cell (where the site was the same) by 0.006 eV (0.4%), and more held layers by 0.03 eV (1.7%), where the percentages are of those energies' mean size. The clean slab has no moment in rev-vdW-DF2, but r²SCAN+rVV10 has a magnetic state that is 2 meV an atom lower, which isn't used.", "method": "Plane-wave PAW DFT in our DFT code. rev-vdW-DF2 made the structures and vibrations, from starts that learned potentials proposed, and r²SCAN+rVV10, optB88-vdW and RPBE are single points on those structures. optB88-vdW is close kin to rev-vdW-DF2, so their agreement shows little. RPBE has no dispersion, so it binds large fragments too weakly, to the slab and to each other. A star marks what is adsorbed. Energies are electronic, with no zero-point energy unless they say so. PET-MAD ran with D3 dispersion. The slab is Rh72, with its lowest 36 atoms held, in a cell of 1.07 nm² by 25 Å, with a dipole correction. Its k-mesh is 2×2 shifted for structures and 3×3 for energies, which are extrapolated from a Gaussian smearing of 0.2 eV. Each energy had a search for lower electronic states. rev-vdW-DF2's also tested for a magnet, and the other methods have spin only where it found one. In a bond or a structure the slab's atoms are marked (s) and the layer's (l), and z is from the slab's highest atom under the layer alone. Atoms count as bonded within 1.22 times the sum of their covalent radii plus 0.1 Å, and hollows of different stacking aren't told apart. Wavenumbers are with the slab held still, so by the reduced mass the stretch of a bond to one of its atoms is too low, by up to about half where that atom is much the lighter. The layer is held still too, so the stretch of a heavy atom's bond to one of its light atoms can be several times too low. The layer's copies are spectators, and whatever the equation names is added to them. Every structure has that same count, which stay whole on the slab but are arranged anew, and its energy is taken against the layer alone, as its own search arranged it, which needn't be the lowest way. What is added can squeeze the spectators into the rest of a small cell, which can cost more than on a wide face at this coverage. Only a metal atom that is added, bare or in a complex, may bond to spectators, and not if one of its ligands is their like. Any other bond to one counts as another species, and so as another step. Whether such a layer would form, or last at a process's temperature, isn't tested here.", "the_layer_alone_in_rev-vdW-DF2": {"copies_by_their_bonds": {"O to 4 Rh": 6, "O to 3 Rh": 6, "O to 2 Rh": 6}, "copies_under_a_slab_atom": 5, "it_rebuilds_the_face": "It moves atoms of the slab by up to about 1.6 Å."}, "known_errors": ["Against 9 binding energies of H, O and small molecules on Ru, Rh and Ir, derived from measurements, the mean absolute error was 0.33 eV (29% of the mean size) in rev-vdW-DF2, 0.49 (43%) in r²SCAN+rVV10, 0.33 (29%) in optB88-vdW and 0.29 (25%) in RPBE. In rev-vdW-DF2, all of them were too strong. RPBE's error is mostly that of NH₃ and two alkanes, which it binds too weakly or not at all. In rev-vdW-DF2, 7 differences between them of over 0.2 eV (0.61 on average) were 25% off, and 100% had the right sign. So rev-vdW-DF2 missed our pass mark (0.2 eV and 25%, with differences under 50% off and 85% right in sign). Trends between faces are barely tested. No measured case had a halogen, a precursor or a large ligand, or was on Mo or a compound.", "That check is of clean faces. Among spectators only two values were checked, water's binding among O on Ru and CO's barrier to burning among O on Rh (with 0.44 of a layer, against the measured 0.5), and the mean absolute error was 0.18 eV (20% of the mean size) in rev-vdW-DF2, 0.33 (37%) in r²SCAN+rVV10, 0.18 (21%) in optB88-vdW and 0.27 (30%) in RPBE. These are too few for a pass.", "A lower arrangement may exist. A fragment that is no step's reactant has seldom had such a start.", "Of 161 random states and tops on covered faces, a search twice as long from another seed found one lower by over 0.1 eV for 29 (18%), by 1.12 eV at most, and only a higher one for 25. It found one for 1 of the 2 that had none.", "In 14 random cases with no spin in the narrower cells, VASP's r²SCAN+rVV10 gave the saddles' heights over their two ends within 0.008 eV of this program's on average (1.0% of their mean size), and 0.04 eV at worst."], "search": "The learned potential PET-MAD relaxed 124 starts, and then 96 changes to the lowest. Some were set aside, as two spectators came within bonding distance (70 starts); it bonded to a spectator (18 starts); one of the slab's atoms left its site (15 starts); it broke up (4 starts); a spectator rose out of contact with the slab (4 starts). Another learned potential relaxed the lowest again. DFT relaxed 5 of the proposed structures.", "reaction": "3 CH4(g) + H2O(g) → CHC(C)O* + 6.5 H2(g)", "its_energy_eV": {"covered": {"rev-vdW-DF2": 5.52, "r²SCAN+rVV10": 5.65, "optB88-vdW": 5.46, "RPBE": 7.36, "range": "1.90 eV, 32% of their mean size (0.19 eV without RPBE)", "signs": "agree"}, "clean": {"rev-vdW-DF2": 3.45, "r²SCAN+rVV10": 3.77, "optB88-vdW": 3.48, "RPBE": 4.61}}, "rise_from_the_clean_face_eV": {"rev-vdW-DF2": 2.07, "r²SCAN+rVV10": 1.88, "optB88-vdW": 1.98, "RPBE": 2.75, "range": "0.87 eV, 40% of their mean size (0.19 eV without RPBE)", "signs": "agree"}, "in_rev-vdW-DF2": {"bonded": "C to 3 Rh; C to 1 Rh; C to 2 Rh; O to 1 Rh", "bonded_on_the_clean_face": "C to 3 Rh; C to 2 Rh", "bonds_to_the_slab_Å": {"C1–Rh(s)": [1.94, 1.94, 2.07], "C2–Rh(s)": [2.32], "C3–Rh(s)": [2.0, 2.12], "O5–Rh(s)": [2.04]}, "own_bonds_Å": {"C1–C2": 1.46, "C2–C3": 1.48, "C3–H4": 1.1, "C2–O5": 1.3}, "bader_charge_e": -0.54, "bader_charges_e": {"C1": -0.23, "C2": 0.72, "C3": -0.16, "H4": 0.13, "O5": -1.0}, "work_function_eV": {"the_layer_alone": 6.99, "with_it": 6.8}, "wavenumbers_cm-1": "199 305 375 390 467 485 567 681 716 820 933 1104 1165 1291 3000", "to_the_nearest_spectators_Å": ["C1–O(l) 2.39", "O5–O(l) 2.76", "C1–O(l) 2.84"], "structure_Å": "C1 0.00 0.00 -0.64; C2 0.24 -1.30 -0.03; C3 1.65 -1.71 0.21; H4 1.83 -2.29 1.12; O5 -0.67 -2.14 0.38; Rh(s) -1.29 0.79 -1.84; Rh(s) 0.59 -1.08 -2.31; Rh(s) 1.04 1.63 -0.59; Rh(s) 2.52 -2.73 -1.42; Rh(s) 3.08 -0.37 -0.22; Rh(s) -2.44 -2.54 -0.56; O(l) 2.03 0.33 -1.87; O(l) -2.55 -4.15 0.38; O(l) -2.52 -0.83 -1.65"}, "doubts": ["Some of these results are doubtful; see the notes after them."], "notes_on_the_results": {"doubts": ["CHC(C)O*, with the layer, moves an atom of the slab by about 1.74 Å, so it doesn't simply lie on the face as that was cut.", "In rev-vdW-DF2 1 of 5 starts of CHC(C)O* didn't stay as they were. The lowest of those moved an atom of the surface by 2.3 Å, 0.16 eV above the given state.", "The layer itself may not last. In rev-vdW-DF2 a structure of it in which one of the slab's atoms left its site lay 0.18 eV lower, and was set aside."]}, "run_times": ["a search for a fragment's layers with the learned potential PET-MAD (97 atoms): 5,657 s on 16 vCPUs (AMD EPYC).", "anneals by molecular dynamics, and relaxations with a learned potential, and not DFT (90 atoms): 47 s on one shared H100.", "relaxations with a learned potential, and not DFT, 2 runs (90 to 95 atoms): 1 to 2 s each on one shared H100.", "rev-vdW-DF2 relaxation of a slab in our DFT code, 10 runs (90 to 95 atoms): 143 to 613 s each on 16 vCPUs (AMD EPYC, Intel Xeon).", "rev-vdW-DF2 single point on a slab in our DFT code, with a search for lower electronic states, 3 runs (90 to 95 atoms): 31 to 1,738 s each on 16 vCPUs (AMD EPYC, Intel Xeon).", "a search for a fragment's poses with the learned potential PET-MAD (77 atoms): 440 s on 16 vCPUs (AMD EPYC).", "a search for a fragment's poses among spectators with the learned potential PET-MAD (95 atoms): 1,688 s on 16 vCPUs (Intel Xeon).", "r²SCAN+rVV10 single point on a slab in our DFT code, with a search for lower electronic states, 2 runs (90 to 95 atoms): 350 to 362 s each on 16 vCPUs (AMD EPYC).", "optB88-vdW single point on a slab in our DFT code, with a search for lower electronic states, 2 runs (90 to 95 atoms): 74 to 104 s each on 16 vCPUs (AMD EPYC).", "RPBE single point on a slab in our DFT code, with a search for lower electronic states, 2 runs (90 to 95 atoms): 46 to 51 s each on 16 vCPUs (AMD EPYC).", "rev-vdW-DF2 force constants of an adsorbate by finite differences in our DFT code (95 atoms): 705 s on 16 vCPUs (AMD EPYC)."]}